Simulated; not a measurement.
{"formula": "SiC", "space_group": "P3m1", "property": "spin–orbit splittings at the band edges", "method": {"name": "r²SCAN with spin–orbit coupling", "program": "our DFT code", "known_error": "In our tests on 11 semiconductors with no atom heavier than tellurium, r²SCAN's split-off energies were typically 5% under the measured ones (in Carrier and Wei, arXiv:cond-mat/0403409), while its gaps are usually too narrow, and its spin splittings have had only one test against measurement (Sakano et al., arXiv:1205.3005)."}, "notes": ["The bands, and so the gap, were made self-consistent with spin–orbit coupling, with no atom moved.", "Coordinates of k are in the reciprocal axes of the conventional cell.", "The remaining notes are on the crystal's structure and ground state.", "The gap in r²SCAN is typically 20 to 30% too narrow, by our tests."], "caution": "The crystal's structure or ground state is in some doubt; see the notes after the results.", "values": {"r²SCAN_gap_without_the_coupling_eV": 2.33, "r²SCAN_gap_with_the_coupling_eV": 2.32, "valence_top_at": "Γ", "conduction_bottom_at": "near k = (0.5, 0, 0.42)", "valence_spin_splitting_meV": 0, "valence_spin_splitting_coefficient_α_eV_Å": "under 0.05", "conduction_spin_splitting_meV": 0, "conduction_spin_splitting_coefficient_α_eV_Å": "under 0.05"}, "measured": ["Measured on SiC (8-layer polytype, P63mc): band gap 2.8 eV (optical).", "Measured on SiC (2H, P63mc): band gap 3.3 eV.", "Measured on SiC (hexagonal, P63mc): band gap 2.86 eV (single crystal)."], "structure": {"cell": {"a": 3.078, "c": 67.986}, "sites": [["Si", "1a", 0, 0, 0], ["Si", "1a", 0, 0, 0.0741], ["Si", "1a", 0, 0, 0.1482], ["Si", "1a", 0, 0, 0.2963], ["Si", "1a", 0, 0, 0.3704], ["Si", "1a", 0, 0, 0.5185], ["Si", "1a", 0, 0, 0.5926], ["Si", "1a", 0, 0, 0.7408], ["Si", "1a", 0, 0, 0.8519], ["Si", "1b", "1/3", "2/3", 0.0371], ["Si", "1b", "1/3", "2/3", 0.1852], ["Si", "1b", "1/3", "2/3", 0.2593], ["Si", "1b", "1/3", "2/3", 0.4074], ["Si", "1b", "1/3", "2/3", 0.4815], ["Si", "1b", "1/3", "2/3", 0.6296], ["Si", "1b", "1/3", "2/3", 0.7037], ["Si", "1b", "1/3", "2/3", 0.7778], ["Si", "1b", "1/3", "2/3", 0.926], ["Si", "1c", "2/3", "1/3", 0.1111], ["Si", "1c", "2/3", "1/3", 0.2222], ["Si", "1c", "2/3", "1/3", 0.3333], ["Si", "1c", "2/3", "1/3", 0.4445], ["Si", "1c", "2/3", "1/3", 0.5556], ["Si", "1c", "2/3", "1/3", 0.6667], ["Si", "1c", "2/3", "1/3", 0.8148], ["Si", "1c", "2/3", "1/3", 0.8889], ["Si", "1c", "2/3", "1/3", 0.963], ["C", "1a", 0, 0, 0.0278], ["C", "1a", 0, 0, 0.1019], ["C", "1a", 0, 0, 0.176], ["C", "1a", 0, 0, 0.3241], ["C", "1a", 0, 0, 0.3982], ["C", "1a", 0, 0, 0.5463], ["C", "1a", 0, 0, 0.6204], ["C", "1a", 0, 0, 0.7686], ["C", "1a", 0, 0, 0.8797], ["C", "1b", "1/3", "2/3", 0.0649], ["C", "1b", "1/3", "2/3", 0.213], ["C", "1b", "1/3", "2/3", 0.2871], ["C", "1b", "1/3", "2/3", 0.4352], ["C", "1b", "1/3", "2/3", 0.5093], ["C", "1b", "1/3", "2/3", 0.6574], ["C", "1b", "1/3", "2/3", 0.7315], ["C", "1b", "1/3", "2/3", 0.8056], ["C", "1b", "1/3", "2/3", 0.9538], ["C", "1c", "2/3", "1/3", 0.139], ["C", "1c", "2/3", "1/3", 0.2501], ["C", "1c", "2/3", "1/3", 0.3612], ["C", "1c", "2/3", "1/3", 0.4723], ["C", "1c", "2/3", "1/3", 0.5834], ["C", "1c", "2/3", "1/3", 0.6945], ["C", "1c", "2/3", "1/3", 0.8426], ["C", "1c", "2/3", "1/3", 0.9167], ["C", "1c", "2/3", "1/3", 0.9908]], "relaxed_in": "r²SCAN", "starting_structure": "a calculated one from the Materials Project"}, "ground_state": {"method": "r²SCAN", "program": "our DFT code", "energy_above_hull_meV_per_atom": 0, "magnetic_order": "none"}, "notes_on_the_results": {"notes": ["Without the coupling, neither edge is a threefold level that lies clear of the other bands, so no split-off energy is given.", "Spins at the valence edge: the band's two branches lie within 1 meV of each other. Near Γ they have no splitting that is linear in k, or one with a coefficient under 0.05 eV Å.", "Spins at the conduction edge: the band's two branches lie within 1 meV of each other. Near L they have no splitting that is linear in k, or one with a coefficient under 0.05 eV Å. The fit gives about 0.010, which is too small to be resolved here.", "The remaining notes are on the crystal's structure and ground state.", "Another structure of this formula is level with the crystal within the error of its estimate. The estimate rests on a stored DFT result in VASP's r²SCAN, shifted by a fit to the scale of our DFT code's r²SCAN. Only the shift depends on a structure that a learned potential relaxed."]}, "run_times": {"this_property": ["Our DFT code, r²SCAN+SOC single point with band energies (54 atoms, 64 k-points, with a search for the band edges over many further k-points): 2.0 min on 16 vCPUs (AMD EPYC)."]}}